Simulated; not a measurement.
{"series": "Nb on Sn in SnO₂", "what_changes": "the dopant's concentration, and with it the shape of its ordered array", "about": "These values are gathered from the members' own records, and the series may have further members that aren't given here. A pair of members is compared in the methods that have both. The methods disagree on it if two put it in opposite orders, each by more than any stated margin, and it's otherwise too close to tell if one is within that margin. Signs are counted likewise. A percentage is null where the mean size is within the margin. Agreement between methods doesn't show that they're right.", "quantities": [{"quantity": "free electrons for each dopant, with holes negative", "methods_and_checks": ["Plane-wave PAW calculations in VASP 6.6.1 (our patched build) of ordered supercells with the undoped lattice, on r²SCAN's structures (with rVV10 in a layered host), with no spin–orbit coupling. Our own script unfolds their bands onto the host's."], "members": [{"member": "2.08% of the Sn sites (5.7×10²⁰ cm⁻³)", "note": "In r²SCAN, TASK and LAK its own states pin the Fermi level, so its carriers are a rough estimate, which is very sensitive to its bonds and the k-mesh.", "r²SCAN": 0.88, "TASK": 0.7, "LAK": 0.74}, {"member": "3.12% of the Sn sites (8.6×10²⁰ cm⁻³)", "note": "In TASK and LAK it has a moment. In TASK and LAK its own states pin the Fermi level, so its carriers are a rough estimate, which is very sensitive to its bonds and the k-mesh. In r²SCAN its carriers are neither clearly free nor clearly bound.", "TASK": 0.27, "LAK": 0.3}, {"member": "4.17% of the Sn sites (1.1×10²¹ cm⁻³)", "note": "In HSE06, r²SCAN, TASK and LAK it has a moment. In r²SCAN, TASK and LAK its own states pin the Fermi level, so its carriers are a rough estimate, which is very sensitive to its bonds and the k-mesh. In HSE06 a band edge isn't well defined.", "HSE06": 0.0, "r²SCAN": 0.29, "TASK": 0.08, "LAK": 0.1}, {"member": "6.25% of the Sn sites (1.7×10²¹ cm⁻³)", "note": "In HSE06, r²SCAN, TASK and LAK it has a moment. In r²SCAN, TASK and LAK its own states pin the Fermi level, so its carriers are a rough estimate, which is very sensitive to its bonds and the k-mesh. In HSE06 other states lie between the host's edges, so the cell's own gap is narrower.", "HSE06": 0.0, "r²SCAN": 0.19, "TASK": 0.06, "LAK": 0.07}], "agreement": {"margin": 0.15, "all methods": {"on_each_member's_sign": {"agree": 2, "disagree": 0, "too_close_to_tell": 2}, "on_each_pair's_order": {"agree": 5, "disagree": 0, "too_close_to_tell": 1}}, "LAK against TASK": {"on_each_member's_sign": {"agree": 2, "disagree": 0, "too_close_to_tell": 2}, "on_each_pair's_order": {"agree": 5, "disagree": 0, "too_close_to_tell": 1}, "mean_difference": 0.025, "mean_absolute_difference_as_percent_of_the_mean_size": 9.0, "mean_absolute_difference_in_changes_between_members_as_percent_of_their_mean_size": 4.7}, "r²SCAN against TASK": {"on_each_member's_sign": {"agree": 1, "disagree": 0, "too_close_to_tell": 2}, "on_each_pair's_order": {"agree": 2, "disagree": 0, "too_close_to_tell": 1}, "mean_difference": 0.173, "mean_absolute_difference_as_percent_of_the_mean_size": 61.9, "mean_absolute_difference_in_changes_between_members_as_percent_of_their_mean_size": 12.5}, "HSE06 against TASK": {"on_each_member's_sign": {"agree": 0, "disagree": 0, "too_close_to_tell": 2}, "on_each_pair's_order": {"agree": 0, "disagree": 0, "too_close_to_tell": 1}, "mean_difference": -0.07, "mean_absolute_difference_as_percent_of_the_mean_size": null, "mean_absolute_difference_in_changes_between_members_as_percent_of_their_mean_size": null}}}, {"quantity": "the gap between the cell's own filled and empty bands, at the undoped lattice, in eV", "methods_and_checks": ["Plane-wave PAW calculations in VASP 6.6.1 (our patched build) of ordered supercells with the undoped lattice, on r²SCAN's structures (with rVV10 in a layered host), with no spin–orbit coupling. Our own script unfolds their bands onto the host's. It's over the k-points that were run, and counts the dopant's own bands. It's negative where they overlap, and isn't given where the carriers are clearly free or a band is partly filled."], "members": [{"member": "2.08% of the Sn sites (5.7×10²⁰ cm⁻³)", "note": "In r²SCAN, TASK and LAK its own states pin the Fermi level, so its carriers are a rough estimate, which is very sensitive to its bonds and the k-mesh."}, {"member": "3.12% of the Sn sites (8.6×10²⁰ cm⁻³)", "note": "In TASK and LAK it has a moment. In TASK and LAK its own states pin the Fermi level, so its carriers are a rough estimate, which is very sensitive to its bonds and the k-mesh. In r²SCAN its carriers are neither clearly free nor clearly bound."}, {"member": "4.17% of the Sn sites (1.1×10²¹ cm⁻³)", "note": "In HSE06, r²SCAN, TASK and LAK it has a moment. In r²SCAN, TASK and LAK its own states pin the Fermi level, so its carriers are a rough estimate, which is very sensitive to its bonds and the k-mesh. In HSE06 a band edge isn't well defined.", "HSE06": 0.037}, {"member": "6.25% of the Sn sites (1.7×10²¹ cm⁻³)", "note": "In HSE06, r²SCAN, TASK and LAK it has a moment. In r²SCAN, TASK and LAK its own states pin the Fermi level, so its carriers are a rough estimate, which is very sensitive to its bonds and the k-mesh. In HSE06 other states lie between the host's edges, so the cell's own gap is narrower.", "HSE06": 0.055}]}, {"quantity": "the change in the gap between the host's band edges, at the undoped lattice, in eV", "methods_and_checks": ["Plane-wave PAW calculations in VASP 6.6.1 (our patched build) of ordered supercells with the undoped lattice, on r²SCAN's structures (with rVV10 in a layered host), with no spin–orbit coupling. Our own script unfolds their bands onto the host's. None of these functionals has the carriers' dynamical screening, which narrows a real doped crystal's gap, and only the hybrid has part of their exchange. The gap's narrowing by carriers missed our check: for Si in β-Ga₂O₃ and Zn in GaAs, HSE06 gave only about 12% of that inferred from measurements, and the meta-GGAs about 5%. For 11 isovalent dopants in tetrahedral hosts and In₂O₃, HSE06's change of gap, with the lattice free, always had the measured sign, and a median error of 0.02 eV, or 18% (15 to 34% in the meta-GGAs). It missed our check on the differences between one host's dopants. The array's shape matters. For 147 dopants in two shapes of cell, scaled to one concentration, r²SCAN's change of gap differed by a median of 0.012 eV (28% of it), and for one in ten by over 0.04 eV, or more than its own size. The edges are the host's own, at Γ and at Γ, and each is the mean of any states that the dopant splits, at one k-point of the cell. Its own states, a split-off one or another valley may lie further into the gap."], "members": [{"member": "2.08% of the Sn sites (5.7×10²⁰ cm⁻³)", "note": "In r²SCAN, TASK and LAK its own states pin the Fermi level, so its carriers are a rough estimate, which is very sensitive to its bonds and the k-mesh.", "r²SCAN": 0.065, "TASK": 0.063, "LAK": 0.065}, {"member": "3.12% of the Sn sites (8.6×10²⁰ cm⁻³)", "note": "In TASK and LAK it has a moment. In TASK and LAK its own states pin the Fermi level, so its carriers are a rough estimate, which is very sensitive to its bonds and the k-mesh. In r²SCAN its carriers are neither clearly free nor clearly bound.", "r²SCAN": 0.116, "TASK": 0.104, "LAK": 0.106}, {"member": "4.17% of the Sn sites (1.1×10²¹ cm⁻³)", "note": "In HSE06, r²SCAN, TASK and LAK it has a moment. In r²SCAN, TASK and LAK its own states pin the Fermi level, so its carriers are a rough estimate, which is very sensitive to its bonds and the k-mesh. In HSE06 a band edge isn't well defined.", "r²SCAN": 0.162, "TASK": 0.152, "LAK": 0.15}, {"member": "6.25% of the Sn sites (1.7×10²¹ cm⁻³)", "note": "In HSE06, r²SCAN, TASK and LAK it has a moment. In r²SCAN, TASK and LAK its own states pin the Fermi level, so its carriers are a rough estimate, which is very sensitive to its bonds and the k-mesh. In HSE06 other states lie between the host's edges, so the cell's own gap is narrower.", "HSE06": 0.246, "r²SCAN": 0.241, "TASK": 0.222, "LAK": 0.22}], "agreement": {"margin": 0.01, "all methods": {"on_each_member's_sign": {"agree": 4, "disagree": 0}, "on_each_pair's_order": {"agree": 6, "disagree": 0}}, "TASK against r²SCAN": {"on_each_member's_sign": {"agree": 4, "disagree": 0}, "on_each_pair's_order": {"agree": 6, "disagree": 0}, "mean_difference": -0.0108, "mean_absolute_difference_as_percent_of_the_mean_size": 7.4, "mean_absolute_difference_in_changes_between_members_as_percent_of_their_mean_size": 9.2}, "LAK against r²SCAN": {"on_each_member's_sign": {"agree": 4, "disagree": 0}, "on_each_pair's_order": {"agree": 6, "disagree": 0}, "mean_difference": -0.0108, "mean_absolute_difference_as_percent_of_the_mean_size": 7.4, "mean_absolute_difference_in_changes_between_members_as_percent_of_their_mean_size": 11.3}}}, {"quantity": "the change in the gap once the lattice is free, in eV", "methods_and_checks": ["Plane-wave PAW calculations in VASP 6.6.1 (our patched build) of ordered supercells with the undoped lattice, on r²SCAN's structures (with rVV10 in a layered host), with no spin–orbit coupling. Our own script unfolds their bands onto the host's. None of these functionals has the carriers' dynamical screening, which narrows a real doped crystal's gap, and only the hybrid has part of their exchange. The gap's narrowing by carriers missed our check: for Si in β-Ga₂O₃ and Zn in GaAs, HSE06 gave only about 12% of that inferred from measurements, and the meta-GGAs about 5%. For 11 isovalent dopants in tetrahedral hosts and In₂O₃, HSE06's change of gap, with the lattice free, always had the measured sign, and a median error of 0.02 eV, or 18% (15 to 34% in the meta-GGAs). It missed our check on the differences between one host's dopants. The array's shape matters. For 147 dopants in two shapes of cell, scaled to one concentration, r²SCAN's change of gap differed by a median of 0.012 eV (28% of it), and for one in ten by over 0.04 eV, or more than its own size. The edges are the host's own, at Γ and at Γ, and each is the mean of any states that the dopant splits, at one k-point of the cell. Its own states, a split-off one or another valley may lie further into the gap. To that is added the undoped host's change of gap, in r²SCAN, under the strain that would free the doped cell."], "members": [{"member": "2.08% of the Sn sites (5.7×10²⁰ cm⁻³)", "note": "In r²SCAN, TASK and LAK its own states pin the Fermi level, so its carriers are a rough estimate, which is very sensitive to its bonds and the k-mesh.", "r²SCAN": 0.03, "TASK": 0.027, "LAK": 0.029}, {"member": "3.12% of the Sn sites (8.6×10²⁰ cm⁻³)", "note": "In TASK and LAK it has a moment. In TASK and LAK its own states pin the Fermi level, so its carriers are a rough estimate, which is very sensitive to its bonds and the k-mesh. In r²SCAN its carriers are neither clearly free nor clearly bound.", "r²SCAN": 0.09, "TASK": 0.077, "LAK": 0.079}, {"member": "4.17% of the Sn sites (1.1×10²¹ cm⁻³)", "note": "In HSE06, r²SCAN, TASK and LAK it has a moment. In r²SCAN, TASK and LAK its own states pin the Fermi level, so its carriers are a rough estimate, which is very sensitive to its bonds and the k-mesh. In HSE06 a band edge isn't well defined.", "r²SCAN": 0.142, "TASK": 0.132, "LAK": 0.13}, {"member": "6.25% of the Sn sites (1.7×10²¹ cm⁻³)", "note": "In HSE06, r²SCAN, TASK and LAK it has a moment. In r²SCAN, TASK and LAK its own states pin the Fermi level, so its carriers are a rough estimate, which is very sensitive to its bonds and the k-mesh. In HSE06 other states lie between the host's edges, so the cell's own gap is narrower.", "HSE06": 0.216, "r²SCAN": 0.211, "TASK": 0.191, "LAK": 0.19}], "agreement": {"margin": 0.01, "all methods": {"on_each_member's_sign": {"agree": 4, "disagree": 0}, "on_each_pair's_order": {"agree": 6, "disagree": 0}}, "TASK against r²SCAN": {"on_each_member's_sign": {"agree": 4, "disagree": 0}, "on_each_pair's_order": {"agree": 6, "disagree": 0}, "mean_difference": -0.0115, "mean_absolute_difference_as_percent_of_the_mean_size": 9.7, "mean_absolute_difference_in_changes_between_members_as_percent_of_their_mean_size": 9.1}, "LAK against r²SCAN": {"on_each_member's_sign": {"agree": 4, "disagree": 0}, "on_each_pair's_order": {"agree": 6, "disagree": 0}, "mean_difference": -0.0112, "mean_absolute_difference_as_percent_of_the_mean_size": 9.5, "mean_absolute_difference_in_changes_between_members_as_percent_of_their_mean_size": 10.3}}}, {"quantity": "the Fermi level's depth into the conduction band, in eV", "methods_and_checks": ["Plane-wave PAW calculations in VASP 6.6.1 (our patched build) of ordered supercells with the undoped lattice, on r²SCAN's structures (with rVV10 in a layered host), with no spin–orbit coupling. Our own script unfolds their bands onto the host's. The rise of the absorption edge, or of the Fermi level over the valence edge, missed our check: for 10 donors in oxides and GaN, HSE06's was always above the measured one, by a median of 0.24 eV, or 82%, and the meta-GGAs' by 0.23 to 0.29 eV. It had the right order in 39 of the 41 pairs of one lab's samples that differ by over 0.05 eV. Between two shapes of cell, for 120 donors and acceptors in r²SCAN, the dopant's effect on the Fermi level differed by a median of 0.006 eV (2% of its depth), and for one in ten by over 0.04 eV (9%). Its effect on the mass differed by under 4% of the mass for nine in ten."], "members": [{"member": "2.08% of the Sn sites (5.7×10²⁰ cm⁻³)", "note": "In r²SCAN, TASK and LAK its own states pin the Fermi level, so its carriers are a rough estimate, which is very sensitive to its bonds and the k-mesh.", "r²SCAN": 0.813, "TASK": 0.656, "LAK": 0.707}, {"member": "3.12% of the Sn sites (8.6×10²⁰ cm⁻³)", "note": "In TASK and LAK it has a moment. In TASK and LAK its own states pin the Fermi level, so its carriers are a rough estimate, which is very sensitive to its bonds and the k-mesh. In r²SCAN its carriers are neither clearly free nor clearly bound.", "TASK": 0.466, "LAK": 0.522}, {"member": "4.17% of the Sn sites (1.1×10²¹ cm⁻³)", "note": "In HSE06, r²SCAN, TASK and LAK it has a moment. In r²SCAN, TASK and LAK its own states pin the Fermi level, so its carriers are a rough estimate, which is very sensitive to its bonds and the k-mesh. In HSE06 a band edge isn't well defined.", "r²SCAN": 0.627, "TASK": 0.259, "LAK": 0.317}, {"member": "6.25% of the Sn sites (1.7×10²¹ cm⁻³)", "note": "In HSE06, r²SCAN, TASK and LAK it has a moment. In r²SCAN, TASK and LAK its own states pin the Fermi level, so its carriers are a rough estimate, which is very sensitive to its bonds and the k-mesh. In HSE06 other states lie between the host's edges, so the cell's own gap is narrower.", "r²SCAN": 0.603, "TASK": 0.273, "LAK": 0.319}], "agreement": {"margin": 0.03, "all methods": {"on_each_member's_sign": {"agree": 4, "disagree": 0}, "on_each_pair's_order": {"agree": 5, "disagree": 0, "too_close_to_tell": 1}}, "LAK against TASK": {"on_each_member's_sign": {"agree": 4, "disagree": 0}, "on_each_pair's_order": {"agree": 5, "disagree": 0, "too_close_to_tell": 1}, "mean_difference": 0.0527, "mean_absolute_difference_as_percent_of_the_mean_size": 12.8, "mean_absolute_difference_in_changes_between_members_as_percent_of_their_mean_size": 3.0}, "r²SCAN against TASK": {"on_each_member's_sign": {"agree": 3, "disagree": 0}, "on_each_pair's_order": {"agree": 2, "disagree": 0, "too_close_to_tell": 1}, "mean_difference": 0.285, "mean_absolute_difference_as_percent_of_the_mean_size": 72.0, "mean_absolute_difference_in_changes_between_members_as_percent_of_their_mean_size": 53.1}}}, {"quantity": "the electrons' optical mass, in free electron masses", "methods_and_checks": ["Plane-wave PAW calculations in VASP 6.6.1 (our patched build) of ordered supercells with the undoped lattice, on r²SCAN's structures (with rVV10 in a layered host), with no spin–orbit coupling. Our own script unfolds their bands onto the host's. The masses missed our check against measured plasma energies: for 10 pairs of host and dopant, HSE06's median error was 32%, and the meta-GGAs' 19 to 34%. In HSE06, Mo in In₂O₃ got no mass, and counts as a miss. P in Ge was within 1%, Sn in In₂O₃ about 10% too light, C in GaAs 45% too heavy, and Nb in SrTiO₃ 65% too light. Two labs' masses for Al in ZnO themselves differ by a factor of 1.8. Between two shapes of cell, for 120 donors and acceptors in r²SCAN, the dopant's effect on the Fermi level differed by a median of 0.006 eV (2% of its depth), and for one in ten by over 0.04 eV (9%). Its effect on the mass differed by under 4% of the mass for nine in ten."], "members": [{"member": "2.08% of the Sn sites (5.7×10²⁰ cm⁻³)", "note": "In r²SCAN, TASK and LAK its own states pin the Fermi level, so its carriers are a rough estimate, which is very sensitive to its bonds and the k-mesh.", "r²SCAN": 0.344, "TASK": 0.344, "LAK": 0.337}, {"member": "3.12% of the Sn sites (8.6×10²⁰ cm⁻³)", "note": "In TASK and LAK it has a moment. In TASK and LAK its own states pin the Fermi level, so its carriers are a rough estimate, which is very sensitive to its bonds and the k-mesh. In r²SCAN its carriers are neither clearly free nor clearly bound.", "LAK": 0.314}, {"member": "4.17% of the Sn sites (1.1×10²¹ cm⁻³)", "note": "In HSE06, r²SCAN, TASK and LAK it has a moment. In r²SCAN, TASK and LAK its own states pin the Fermi level, so its carriers are a rough estimate, which is very sensitive to its bonds and the k-mesh. In HSE06 a band edge isn't well defined."}, {"member": "6.25% of the Sn sites (1.7×10²¹ cm⁻³)", "note": "In HSE06, r²SCAN, TASK and LAK it has a moment. In r²SCAN, TASK and LAK its own states pin the Fermi level, so its carriers are a rough estimate, which is very sensitive to its bonds and the k-mesh. In HSE06 other states lie between the host's edges, so the cell's own gap is narrower."}]}, {"quantity": "the electrons' optical mass over that of the undoped host's rigid bands with as many, less one, in %", "methods_and_checks": ["Plane-wave PAW calculations in VASP 6.6.1 (our patched build) of ordered supercells with the undoped lattice, on r²SCAN's structures (with rVV10 in a layered host), with no spin–orbit coupling. Our own script unfolds their bands onto the host's. Between two shapes of cell, for 120 donors and acceptors in r²SCAN, the dopant's effect on the Fermi level differed by a median of 0.006 eV (2% of its depth), and for one in ten by over 0.04 eV (9%). Its effect on the mass differed by under 4% of the mass for nine in ten."], "members": [{"member": "2.08% of the Sn sites (5.7×10²⁰ cm⁻³)", "note": "In r²SCAN, TASK and LAK its own states pin the Fermi level, so its carriers are a rough estimate, which is very sensitive to its bonds and the k-mesh.", "r²SCAN": 3.0, "TASK": 2.0, "LAK": 2.0}, {"member": "3.12% of the Sn sites (8.6×10²⁰ cm⁻³)", "note": "In TASK and LAK it has a moment. In TASK and LAK its own states pin the Fermi level, so its carriers are a rough estimate, which is very sensitive to its bonds and the k-mesh. In r²SCAN its carriers are neither clearly free nor clearly bound.", "LAK": 3.0}, {"member": "4.17% of the Sn sites (1.1×10²¹ cm⁻³)", "note": "In HSE06, r²SCAN, TASK and LAK it has a moment. In r²SCAN, TASK and LAK its own states pin the Fermi level, so its carriers are a rough estimate, which is very sensitive to its bonds and the k-mesh. In HSE06 a band edge isn't well defined."}, {"member": "6.25% of the Sn sites (1.7×10²¹ cm⁻³)", "note": "In HSE06, r²SCAN, TASK and LAK it has a moment. In r²SCAN, TASK and LAK its own states pin the Fermi level, so its carriers are a rough estimate, which is very sensitive to its bonds and the k-mesh. In HSE06 other states lie between the host's edges, so the cell's own gap is narrower."}]}, {"quantity": "the rise of the vertical absorption edge with electrons, at the undoped lattice, in eV", "methods_and_checks": ["Plane-wave PAW calculations in VASP 6.6.1 (our patched build) of ordered supercells with the undoped lattice, on r²SCAN's structures (with rVV10 in a layered host), with no spin–orbit coupling. Our own script unfolds their bands onto the host's. None of these functionals has the carriers' dynamical screening, which narrows a real doped crystal's gap, and only the hybrid has part of their exchange. The rise of the absorption edge, or of the Fermi level over the valence edge, missed our check: for 10 donors in oxides and GaN, HSE06's was always above the measured one, by a median of 0.24 eV, or 82%, and the meta-GGAs' by 0.23 to 0.29 eV. It had the right order in 39 of the 41 pairs of one lab's samples that differ by over 0.05 eV."], "members": [{"member": "2.08% of the Sn sites (5.7×10²⁰ cm⁻³)", "note": "In r²SCAN, TASK and LAK its own states pin the Fermi level, so its carriers are a rough estimate, which is very sensitive to its bonds and the k-mesh.", "r²SCAN": 0.995, "TASK": 0.821, "LAK": 0.876}, {"member": "3.12% of the Sn sites (8.6×10²⁰ cm⁻³)", "note": "In TASK and LAK it has a moment. In TASK and LAK its own states pin the Fermi level, so its carriers are a rough estimate, which is very sensitive to its bonds and the k-mesh. In r²SCAN its carriers are neither clearly free nor clearly bound.", "TASK": 0.639, "LAK": 0.703}, {"member": "4.17% of the Sn sites (1.1×10²¹ cm⁻³)", "note": "In HSE06, r²SCAN, TASK and LAK it has a moment. In r²SCAN, TASK and LAK its own states pin the Fermi level, so its carriers are a rough estimate, which is very sensitive to its bonds and the k-mesh. In HSE06 a band edge isn't well defined.", "r²SCAN": 0.878, "TASK": 0.448, "LAK": 0.512}, {"member": "6.25% of the Sn sites (1.7×10²¹ cm⁻³)", "note": "In HSE06, r²SCAN, TASK and LAK it has a moment. In r²SCAN, TASK and LAK its own states pin the Fermi level, so its carriers are a rough estimate, which is very sensitive to its bonds and the k-mesh. In HSE06 other states lie between the host's edges, so the cell's own gap is narrower.", "r²SCAN": 0.933, "TASK": 0.535, "LAK": 0.584}], "agreement": {"margin": 0.03, "all methods": {"on_each_member's_sign": {"agree": 4, "disagree": 0}, "on_each_pair's_order": {"agree": 6, "disagree": 0}}, "LAK against TASK": {"on_each_member's_sign": {"agree": 4, "disagree": 0}, "on_each_pair's_order": {"agree": 6, "disagree": 0}, "mean_difference": 0.058, "mean_absolute_difference_as_percent_of_the_mean_size": 9.5, "mean_absolute_difference_in_changes_between_members_as_percent_of_their_mean_size": 4.4}, "r²SCAN against TASK": {"on_each_member's_sign": {"agree": 3, "disagree": 0}, "on_each_pair's_order": {"agree": 3, "disagree": 0}, "mean_difference": 0.334, "mean_absolute_difference_as_percent_of_the_mean_size": 55.5, "mean_absolute_difference_in_changes_between_members_as_percent_of_their_mean_size": 68.6}}}, {"quantity": "the lattice's mean linear strain over the dopants' density, in Å³"}]}